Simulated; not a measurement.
{"formula": "PdAs", "space_group": "Pnma", "property": "orbital make-up of the electronic states", "method": {"name": "r²SCAN, with Löwdin's projections of the states", "program": "our DFT code", "known_error": "In our tests on 61 crystals, our DFT code and VASP agreed within 0.05 eV on a centre and 1 point on a share nine times in ten, but another choice of orbitals often changes a share by 10 to 60% of itself, and typically moves a centre by 0.1 eV, or by 0.3 for an early metal's d and 0.7 for a metal's p."}, "notes": ["Our DFT code projects the states on free atoms' orbitals, made orthogonal by Löwdin's method, and our own script averages over energy, so counts and shares are approximate.", "A shell's centre is the mean energy of the middle 80% of its filled states, over all its element's atoms, and its marks are the means around their 10% and 90% points. Its count includes its share of the bonds, so a formally empty shell has one too.", "Energies are from the Fermi level, and states are counted down to −12 eV, or −17 for As 4s and As 4p. A shell may have gaps between its marks, so its centre is a mean and needn't be a level. Weight in a distant band can pull a mark far out, and the centre too.", "Densities of states are of both spins, and are converged to about 5%, except beside narrow peaks and in dips. Those at the Fermi level are averaged over about 0.1 eV, so beside a steep edge they take in its tail.", "The rest of the states lies in shells that aren't named, such as most elements' outer s, or in no orbital, as between the atoms. Most metals' empty p shells aren't projected on, so their neighbours' counts and shares take in part of that weight."], "caution": "The crystal's structure or ground state is in some doubt; see the notes after the results.", "structure": {"cell": {"a": 5.665, "b": 3.81, "c": 6.411}, "sites": [["Pd", "4c", 0.0119, 0.25, 0.2202], ["As", "4c", 0.2187, 0.25, 0.5843]], "relaxed_in": "r²SCAN", "starting_structure": "a calculated one from the Alexandria database"}, "values": {"filled_shells": {"Pd 4d": {"electrons_per_atom": 9.1, "centre_eV": -3.73, "lower_mark_eV": -5.6, "upper_mark_eV": -1.8}, "As 4s": {"electrons_per_atom": 1.7, "centre_eV": -11.34, "lower_mark_eV": -12.7, "upper_mark_eV": -4.1}, "As 4p": {"electrons_per_atom": 3.4, "centre_eV": -4.0, "lower_mark_eV": -6.3, "upper_mark_eV": -0.8}}, "states_at_the_fermi_level_per_eV_per_atom": 0.45, "mean_states_per_eV_per_atom_in_ranges_from_the_fermi_level": {"−1.5 to 0 eV": 0.5, "−0.3 to 0 eV": 0.44, "0 to 0.3 eV": 0.44, "0 to 1.5 eV": 0.46}, "shares_at_the_fermi_level_percent": {"As 4p": 53, "Pd 4d": 34, "As 4s": 9, "the rest": 5}, "states_at_the_fermi_level_per_eV_per_atom_of_its_element": {"Pd 4d": 0.3, "As 4s": 0.08, "As 4p": 0.47}}, "ground_state": {"method": "r²SCAN", "program": "our DFT code", "energy_above_hull_meV_per_atom": 65, "magnetic_order": "none"}, "notes_on_the_results": {"notes": ["Within 1.5 eV of the Fermi level the density of states, per eV and atom and averaged over about 0.1 eV, is highest (0.74) at −1.05 eV. It stays above half of that from −1.33 to +0.83 eV. Within 1.5 eV of the Fermi level it is lowest (0.30) at +1.00 eV.", "The remaining notes are on the crystal's structure and ground state.", "Another structure of this formula, one built by analogy with a form of NiAs, in space group Cmc2_1, lies 12 meV per atom below the crystal."]}, "run_times": {"this_property": ["Our DFT code, r²SCAN single point with density of states (8 atoms, 378 k-points, 2,040-point k-mesh for the density of states): 12 s on 16 vCPUs (AMD EPYC)."]}}